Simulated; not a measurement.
{"formula": "Sr2SnS4", "space_group": "Cmmm", "property": "effective masses", "method": {"name": "r²SCAN+rVV10 without spin–orbit coupling or phonons, as the bare bands' conductivity masses, averaged over each edge's carriers at 300 K", "program": "The DFT code and BoltzTraP2 26.3.1", "known_error": "In our tests against HSE06 with spin–orbit coupling, r²SCAN's mean masses were 8% off for the electrons of 12 semiconductors and 13% off for the holes of nine, which were mostly too light."}, "notes": ["A carrier's mass is the harmonic mean over directions.", "The distance to the next band is the least at one k-point, among the states within 0.1 eV of the edge.", "The remaining notes are on the crystal's structure and ground state.", "The gap in r²SCAN+rVV10 is typically 20 to 30% too narrow, by our tests."], "caution": "The crystal's structure or ground state is in some doubt; see the notes after the results.", "values": {"electron_mass_mₑ": 0.33, "electron_masses_by_direction_mₑ": {"along c": 0.23, "along b": 0.41, "along a": 0.45}, "electron_density_of_states_mass_mₑ": 0.34, "effective_density_of_conduction_states_at_300_K_per_cm3": 4.9e+18, "conduction_bottom_at": "Γ", "distance_to_the_next_conduction_band_eV": 2.12, "hole_mass_mₑ": 0.78, "hole_masses_by_direction_mₑ": {"along c": 0.38, "along a": 1.2, "along b": 2.9}, "hole_density_of_states_mass_mₑ": 1.0, "effective_density_of_valence_states_at_300_K_per_cm3": 2.5e+19, "valence_top_at": "Γ", "distance_to_the_next_valence_band_eV": 0.16}, "structure": {"cell": {"a": 8.663, "b": 11.729, "c": 3.95}, "sites": [["Sr", "4e", 0.25, 0.25, 0], ["Sn", "2c", 0.5, 0, 0.5], ["S", "4g", 0.2971, 0, 0], ["S", "4j", 0, 0.2796, 0.5]], "relaxed_in": "r²SCAN+rVV10", "starting_structure": "a calculated one from the Alexandria database"}, "ground_state": {"method": "r²SCAN+rVV10", "program": "dft", "energy_above_hull_meV_per_atom": 83, "magnetic_order": "none"}, "notes_on_the_results": {"notes": ["The remaining notes are on the crystal's structure and ground state.", "Another structure of this formula, a measured one (COD 1536641) in space group Ama2, lies 63 meV per atom below the crystal."]}, "run_times": {"this_property": ["r²SCAN+rVV10 single point with band energies, 2 runs (7 atoms, 54 k-points): 10 s (bands at 73 k-points) and 13 s (bands at 58 k-points) on 4 vCPUs (Intel Xeon).", "r²SCAN+rVV10 single point with band energies, 4 runs (7 atoms, 54 k-points): from 6 s (bands at 149 k-points) to 11 s (bands at 320 k-points) on 16 vCPUs (Intel Xeon), summing to 36 s.", "BoltzTraP2, band interpolation and Boltzmann transport (7 atoms, 4 bands, 451 irreducible k-points): 24 s on 4 vCPUs (AMD EPYC).", "Together these used 13 vCPU-minutes."]}}